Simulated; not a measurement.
{"formula": "GaAs", "crystal": "GaAs", "space_group": "F-43m", "property": "how much a point defect lowers the lattice thermal conductivity", "of": {"defect": "I on As's site", "site": "4c (0.25, 0.25, 0.25)", "charge": 2, "unpaired_electrons": 0, "guest's_distance_from_that_site_in_r²SCAN_Å": 0.01, "masses_amu": {"I": 126.9, "As": 74.9}, "1e20_per_cm3_as_percent_of_the_atoms": 0.23}, "series": ["Defects on As's site in GaAs, at a charge of +2, as scatterers of heat", "I on As's site in GaAs, at each charge, as a scatterer of heat", "I on As's site in different crystals, at a charge of +2, as a scatterer of heat"], "method": {"programs": "VASP 6.6.1 for the forces, phono3py 4.13 for three-phonon scattering and the Boltzmann equation, FourPhonon 1.3 for four-phonon scattering, and our own scripts for the sum over the three lowest branches, isotope scattering (by Tamura's formula), relaxations, force constants and T-matrix", "steps": ["The defect's spin and starting structure were taken from a separate search of ours in VASP, among several structures. By that search's energies in r²SCAN, set against HSE06's band edges, this is its stable charge for Fermi levels from 0 to 1.33 eV above the valence-band top, in a gap of 1.36 eV.", "It was relaxed in r²SCAN in supercells of 64 and 216 sites, and from r²SCAN's structure in HSE06 and in PBEsol in 64, each at that method's own lattice constants, in a uniform background charge. Since one k-point can distort a defect in the small supercell, r²SCAN relaxed it there with 4 symmetric ones, and the force that one alone then leaves was taken out of the other two methods' relaxations. Its distances and stretching constants are given for the large supercell in r²SCAN, and for the small one in the other two.", "In each of those, force constants were calculated for the guest and its first neighbours, and for any far-moved or spin-bearing atoms and their neighbours, by moves of ±0.02 Å, with symmetry used for equivalent atoms. HSE06 and PBEsol take the change from the small supercell to the large one from r²SCAN. Further out, to about 11 Å, the change in the force constants comes from the defect's strain and the pure crystal's third-order constants.", "Each phonon's rate of scattering is the T-matrix's, which holds to all orders for one defect in an endless crystal (after Mingo and others, 2010). It's averaged over the defect's orientations, multiplied by the concentration, and added to the phonon's other rates. A rate that is given for a frequency is a weighted mean over the phonons within about 12% of it, each scaled to it as the fourth power (or within about 20% and as the square, for the pure crystal's). So near a sharp resonance it can be far from the rate at that very frequency. Mass and bonds interfere, so their separate parts don't add up to the whole. A resonance here is a frequency at which one scattering channel's phase shift rises through an odd multiple of π/2, where that channel scatters as strongly as it can. It may be sharp or very broad, and is counted only if the shift goes on by at least 0.1π before it falls back. The shifts are found with the crystal's spectrum smoothed over about 0.2% of its highest frequency, so a resonance that needs a sharper feature of that spectrum, such as a flat band's edge, isn't counted. In 200 tests on coarser grids of frequencies and wavevectors, 96% gave the same result within 3%. In the others the lowest resonance moved by up to 60%, or was found on only one grid.", "The pure crystal was relaxed in each method, at 0 K and with no thermal expansion. HSE06's was relaxed in r²SCAN with the hybrid's change in the forces and stress added, as found in a supercell of 64 atoms.", "Its harmonic force constants come from moving each atom by ±0.02 Å, in r²SCAN in a supercell of 216 atoms. HSE06's and PBEsol's are those, plus the method's own difference from r²SCAN in 64 atoms. Each supercell has one k-point, away from Γ, and a cutoff of 420 eV. The host's Ga has its d shell in the PAW core. The dipoles' long-range part has VASP's Born charges in PBEsol, and the electronic permittivity in r²SCAN from our DFT code. It's multiplied by 1.01 in HSE06 and 0.88 in PBEsol, as fitted to their distant force constants.", "Its third- and fourth-order constants were fitted to the forces in small, randomly shaken supercells, in r²SCAN and in PBEsol. HSE06 has no fit of its own. It takes r²SCAN's, with the third order multiplied by 1.03, the ratio of the two methods' cubic forces in one shaken supercell.", "The conductivity is the lattice's alone, with three-phonon, four-phonon and natural isotope scattering, and is a mean over directions unless one is named. Relaxation times were summed over a mesh of 29,791 wavevectors, except in the three lowest branches, which our own script summed over 6,000 distinct ones that crowd towards Γ. There the three- and four-phonon rates are interpolated, with the three-phonon ones near Γ calculated on meshes two and four times as fine. For longer waves than were calculated, both are taken to fall as the square of the frequency. What the full solution of the Boltzmann equation adds to the relaxation times' result was taken from a mesh of 9,261 wavevectors, and the tunnelling between branches was added."], "known_error": "This method missed our pass mark against measurements at 300 K. For 11 impurities that give few free carriers, r²SCAN's added thermal resistivity is typically off by a factor of 1.6, either way, where the mark was 1.5. The worst three are off by 2.5 to 3, and the conductivity itself typically by 22%. Of 21 pairs of their samples that differ clearly, 15 are in the right order. A twelfth impurity gave no result. It's much worse for dopants that give free carriers. For five in Si, 3C-SiC and GaN, the measured added resistivity is typically four times r²SCAN's, and can be far more, probably because the carriers' own scattering is left out. So these values aren't those of a crystal with that many free carriers. The change in the force constants is cut off beyond the nearest atoms, in every method alike. Against r²SCAN's own forces for a frozen sound wave, on ten dopants, that put the bonds' part of the scattering off by about 10% in the middle of the acoustic band, and by a typical factor of 1.5 (2.7 at worst) at the lowest frequencies tested, either way. Against published calculations of 12 defects, r²SCAN's added resistivity is within 40% for nine. For three shallow dopants it's about two to four times smaller than theirs, which we haven't explained."}, "results": {"r²SCAN": {"mean_conductivity_at_300_K_without_free_carriers_W_per_m_K": {"pure": 43.2, "1e17 per cm³": 43.1, "1e18 per cm³": 42.6, "1e19 per cm³": 38.4, "1e20 per cm³": 24.0, "1e21 per cm³": 10.2}, "defects_per_cm3_that_lower_it_by": {"a tenth": 9e+18, "half": 1.4e+20}, "with_1e20_defects_per_cm3": {"fall_at_300_K_percent": 44, "added_thermal_resistivity_at_300_K_m_K_per_kW": 18, "conductivity_at_300_K_with_part_of_the_scattering_W_per_m_K": {"the change of mass alone": 37.2, "the change of the bonds alone": 27.1}, "other_conductivities_W_per_m_K": {"at 200 K": {"pure": 70.5, "with_defects": 33.2}, "at 400 K": {"pure": 30.7, "with_defects": 19.1}, "at 600 K": {"pure": 19.0, "with_defects": 13.5}, "with boundaries that limit free paths to 20 nm, at 300 K": {"pure": 7.19, "with_defects": 5.44}, "with boundaries that limit free paths to 100 nm, at 300 K": {"pure": 16.6, "with_defects": 9.94}, "with boundaries that limit free paths to 1000 nm, at 300 K": {"pure": 31.2, "with_defects": 16.1}}, "below_which_half_of_the_heat_is_carried_by_relaxation_times_at_300_K": {"frequency_THz": {"pure": 1.8}, "free_path_nm": {"pure": 190}}, "mean_scattering_rates_of_phonons_at_300_K_per_ns": {"0.5 THz": {"by_the_defects": 0.048, "by_their_mass_alone": 0.0063, "by_their_bonds_alone": 0.041, "in_the_pure_crystal": 2.2}, "1 THz": {"by_the_defects": 1.1, "by_their_mass_alone": 0.13, "by_their_bonds_alone": 0.85, "in_the_pure_crystal": 4.8}, "1.5 THz": {"by_the_defects": 16, "by_their_mass_alone": 1.2, "by_their_bonds_alone": 9.3, "in_the_pure_crystal": 9.0}, "2 THz": {"by_the_defects": 66, "by_their_mass_alone": 10, "by_their_bonds_alone": 45, "in_the_pure_crystal": 30}, "3 THz": {"by_the_defects": 42, "by_their_mass_alone": 6.2, "by_their_bonds_alone": 32, "in_the_pure_crystal": 49}, "4 THz": {"by_the_defects": 68, "by_their_mass_alone": 3.4, "by_their_bonds_alone": 160, "in_the_pure_crystal": 85}}}, "lowest_resonance": {"frequency_THz": 3.5}, "the_guest's_neighbours": [{"to": "4 Ga", "distance_Å": 2.87, "stretching_constant_eV_per_Å2": 1.1}], "As's_neighbours_in_the_pure_crystal": [{"to": "4 Ga", "distance_Å": 2.46, "stretching_constant_eV_per_Å2": 5.9}], "principal_stiffnesses_against_moving_that_atom_alone_eV_per_Å2": {"I": [4.3, 4.3, 4.3], "As in the pure crystal": [11.4, 11.4, 11.4]}}, "HSE06": {"mean_conductivity_at_300_K_without_free_carriers_W_per_m_K": {"pure": 46.9, "1e17 per cm³": 46.8, "1e18 per cm³": 46.2, "1e19 per cm³": 41.3, "1e20 per cm³": 25.3, "1e21 per cm³": 10.7}, "defects_per_cm3_that_lower_it_by": {"a tenth": 8e+18, "half": 1.3e+20}, "with_1e20_defects_per_cm3": {"fall_at_300_K_percent": 46, "added_thermal_resistivity_at_300_K_m_K_per_kW": 18, "conductivity_at_300_K_with_part_of_the_scattering_W_per_m_K": {"the change of mass alone": 40.1, "the change of the bonds alone": 28.4}, "other_conductivities_W_per_m_K": {"at 200 K": {"pure": 76.5, "with_defects": 34.8}, "at 400 K": {"pure": 33.4, "with_defects": 20.1}, "at 600 K": {"pure": 20.8, "with_defects": 14.3}, "with boundaries that limit free paths to 20 nm, at 300 K": {"pure": 7.42, "with_defects": 5.54}, "with boundaries that limit free paths to 100 nm, at 300 K": {"pure": 17.3, "with_defects": 10.1}, "with boundaries that limit free paths to 1000 nm, at 300 K": {"pure": 33.3, "with_defects": 16.5}}, "below_which_half_of_the_heat_is_carried_by_relaxation_times_at_300_K": {"frequency_THz": {"pure": 1.8}, "free_path_nm": {"pure": 220}}, "mean_scattering_rates_of_phonons_at_300_K_per_ns": {"0.5 THz": {"by_the_defects": 0.048, "by_their_mass_alone": 0.0059, "by_their_bonds_alone": 0.041, "in_the_pure_crystal": 1.9}, "1 THz": {"by_the_defects": 1.1, "by_their_mass_alone": 0.12, "by_their_bonds_alone": 0.84, "in_the_pure_crystal": 4.4}, "1.5 THz": {"by_the_defects": 14, "by_their_mass_alone": 1.1, "by_their_bonds_alone": 8.6, "in_the_pure_crystal": 7.9}, "2 THz": {"by_the_defects": 70, "by_their_mass_alone": 9.5, "by_their_bonds_alone": 46, "in_the_pure_crystal": 27}, "3 THz": {"by_the_defects": 46, "by_their_mass_alone": 6.4, "by_their_bonds_alone": 35, "in_the_pure_crystal": 50}, "4 THz": {"by_the_defects": 65, "by_their_mass_alone": 3.0, "by_their_bonds_alone": 180, "in_the_pure_crystal": 70}}}, "lowest_resonance": {"frequency_THz": 3.5}, "the_guest's_neighbours": [{"to": "4 Ga", "distance_Å": 2.84, "stretching_constant_eV_per_Å2": 1.3}], "As's_neighbours_in_the_pure_crystal": [{"to": "4 Ga", "distance_Å": 2.45, "stretching_constant_eV_per_Å2": 6.1}], "principal_stiffnesses_against_moving_that_atom_alone_eV_per_Å2": {"I": [4.3, 4.3, 4.3], "As in the pure crystal": [11.9, 11.9, 11.9]}}, "PBEsol": {"mean_conductivity_at_300_K_without_free_carriers_W_per_m_K": {"pure": 36.9, "1e17 per cm³": 36.9, "1e18 per cm³": 36.4, "1e19 per cm³": 32.8, "1e20 per cm³": 21.2, "1e21 per cm³": 9.56}, "defects_per_cm3_that_lower_it_by": {"a tenth": 8.7e+18, "half": 1.6e+20}, "with_1e20_defects_per_cm3": {"fall_at_300_K_percent": 43, "added_thermal_resistivity_at_300_K_m_K_per_kW": 20, "conductivity_at_300_K_with_part_of_the_scattering_W_per_m_K": {"the change of mass alone": 32.0, "the change of the bonds alone": 23.7}, "other_conductivities_W_per_m_K": {"at 200 K": {"pure": 61.0, "with_defects": 29.9}, "at 400 K": {"pure": 26.2, "with_defects": 16.7}, "at 600 K": {"pure": 16.1, "with_defects": 11.6}, "with boundaries that limit free paths to 20 nm, at 300 K": {"pure": 6.14, "with_defects": 4.75}, "with boundaries that limit free paths to 100 nm, at 300 K": {"pure": 13.6, "with_defects": 8.45}, "with boundaries that limit free paths to 1000 nm, at 300 K": {"pure": 25.8, "with_defects": 13.7}}, "below_which_half_of_the_heat_is_carried_by_relaxation_times_at_300_K": {"frequency_THz": {"pure": 1.6}, "free_path_nm": {"pure": 250}}, "mean_scattering_rates_of_phonons_at_300_K_per_ns": {"0.5 THz": {"by_the_defects": 0.063, "by_their_mass_alone": 0.0078, "by_their_bonds_alone": 0.054, "in_the_pure_crystal": 1.9}, "1 THz": {"by_the_defects": 1.7, "by_their_mass_alone": 0.18, "by_their_bonds_alone": 1.2, "in_the_pure_crystal": 5.0}, "1.5 THz": {"by_the_defects": 36, "by_their_mass_alone": 2.2, "by_their_bonds_alone": 19, "in_the_pure_crystal": 11}, "2 THz": {"by_the_defects": 57, "by_their_mass_alone": 12, "by_their_bonds_alone": 46, "in_the_pure_crystal": 44}, "3 THz": {"by_the_defects": 42, "by_their_mass_alone": 6.3, "by_their_bonds_alone": 28, "in_the_pure_crystal": 70}, "4 THz": {"by_the_defects": 76, "by_their_mass_alone": 4.7, "by_their_bonds_alone": 190, "in_the_pure_crystal": 130}}}, "lowest_resonance": {"frequency_THz": 3.4}, "the_guest's_neighbours": [{"to": "4 Ga", "distance_Å": 2.84, "stretching_constant_eV_per_Å2": 1.4}], "As's_neighbours_in_the_pure_crystal": [{"to": "4 Ga", "distance_Å": 2.46, "stretching_constant_eV_per_Å2": 5.9}], "principal_stiffnesses_against_moving_that_atom_alone_eV_per_Å2": {"I": [4.0, 4.0, 4.0], "As in the pure crystal": [10.9, 10.9, 10.9]}}}, "agreement": "At 300 K, 1e20 of these defects per cm³ lower the mean conductivity by 44% in r²SCAN, 46% in HSE06 and 43% in PBEsol. So the methods agree closely on the added resistivity, whose largest value is 1.10 times the smallest. Beside that of the As that it replaces, the guest's mean stiffness is 62% lower in r²SCAN, 64% lower in HSE06 and 63% lower in PBEsol. In every method the change of the bonds alone scatters more than that of mass. The lowest resonance is at 3.5 THz in r²SCAN, 3.5 THz in HSE06 and 3.4 THz in PBEsol.", "structure": {"host": {"cell_in_Å": {"r²SCAN": {"a": 5.672}, "HSE06": {"a": 5.667}, "PBEsol": {"a": 5.683}}, "sites_in_r²SCAN": [["Ga", "4a", 0.0, 0.0, 0.0], ["As", "4c", 0.25, 0.25, 0.25]], "starting_structure": "a measured one from the Crystallography Open Database"}, "the_guest's_place_in_r²SCAN_as_fractions_of_the_cell": [0.251, 0.251, 0.249], "nearby_atoms_in_r²SCAN_in_Å_from_the_guest_with_x_along_a_and_y_in_the_plane_of_a_and_b": [["I", 0.0, 0.0, 0.0], ["Ga", 1.65, 1.65, -1.65], ["Ga", -1.66, -1.66, -1.65], ["Ga", 1.65, -1.66, 1.66], ["Ga", -1.66, 1.65, 1.66], ["As", 2.88, 2.88, 0.03], ["As", -2.88, 0.02, -2.88], ["As", -0.03, 2.88, -2.88], ["As", 2.88, 0.02, 2.88], ["As", 2.88, -2.88, -0.02], ["As", 0.02, -2.88, -2.88], ["As", 2.88, -0.03, -2.88], ["As", -2.88, 2.88, -0.02], ["As", 0.02, 2.88, 2.88], ["As", -2.88, -2.88, 0.03], ["As", -0.03, -2.88, 2.88], ["As", -2.88, -0.03, 2.88]]}, "notes": {"on all the methods": ["These values are for this defect alone, spread at random, with no clusters or precipitates. The higher concentrations may be far more than the crystal can dissolve.", "A charged defect comes with free carriers or with other defects that balance its charge, and their own scattering is left out, as is any heat that carriers conduct. For a shallow dopant, the free carriers can scatter more than the dopant does.", "The charge's pull on the ions is included only within the supercell. In 16 tests in r²SCAN, carrying it on to 11 Å by Coulomb's law typically raised the added resistivity by about 10% (from −4 to +21%), so it's probably a little low here, unless other charges screen that pull. The rates at the lowest frequencies typically rose by half, and at most nearly threefold, while some others fell. In 56 more tests it moved the lowest resonance by over 10% in about a tenth, and at most by a factor of two.", "Spin–orbit coupling is left out.", "In r²SCAN, the added resistivity at 1e20 per cm³ changes by 1.1% without the finest mesh of wavevectors, by relaxation times.", "The pure crystal's own force constants and scattering rates were calculated once beforehand, in 113 core-hours, which the runs below leave out.", "VASP prints its BRMIX warning once in a charged cell's first, rough run, since that starts from neutral atoms' density. That one is harmless."]}, "run_times": ["r²SCAN relaxation in VASP, 2 runs (64 to 216 atoms): 453 to 896 s each on 32 vCPUs (AMD EPYC, Intel Xeon).", "r²SCAN relaxation in VASP (64 atoms): 79 s on 16 vCPUs (AMD EPYC).", "r²SCAN force constants in VASP (64 atoms): 673 s on 16 vCPUs (AMD EPYC).", "the change in the force constants, and the supercell's stability, 4 runs: 2 s each on 4 vCPUs (AMD EPYC, Intel Xeon).", "r²SCAN force constants in VASP, 3 runs (216 atoms): 1,328 to 1,545 s each on 32 vCPUs (AMD EPYC, Intel Xeon).", "the T-matrix, and the Boltzmann equation in phono3py, 3 runs: 320 to 370 s each on 16 vCPUs (AMD EPYC, Intel Xeon).", "the scattering's phase shifts, for any resonances, 3 runs: 80 to 81 s each on 16 vCPUs (AMD EPYC, Intel Xeon).", "HSE06 relaxation in VASP (64 atoms): 276 s on 16 vCPUs (AMD EPYC).", "HSE06 force constants in VASP (64 atoms): 1,822 s on 16 vCPUs (Intel Xeon).", "PBEsol relaxation in VASP (64 atoms): 62 s on 16 vCPUs (AMD EPYC).", "PBEsol force constants in VASP (64 atoms): 283 s on 16 vCPUs (Intel Xeon)."]}